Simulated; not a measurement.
{"material": "LaPd₅ on Si(001)", "family": "metallic compounds on silicon and germanium", "design": {"semiconductor": "Si", "face": "(001)", "contact": "LaPd5"}, "name": "LaPd₅ on Si(001)", "semiconductor": "Si", "semiconductor_face": "(001)", "contact": "LaPd5", "contact_structure": "relaxed from COD 1522597", "contact_space_group": "P6/mmm", "spin": "none, so any magnetic order is left out", "terminating_element": null, "segregated_element": null, "method": "Periodic cells of alternating semiconductor and contact, each with two interfaces and its own orientation of the contact, which takes the strain. The learned potential PET-MAD chose each cell's endings and arrangement. Our DFT code then relaxed all but the semiconductor's middle in r²SCAN (PAW, 480 eV). A barrier joins r²SCAN's Fermi level to the bulk's HSE06 band edges through the electrostatic potential in that middle, with spin–orbit coupling in the valence edge. It and the interface energy are means of the cell's two interfaces. The interface energy is against the bulk semiconductor and the strained contact, whose strain energy is the learned potential's, at the chemical potentials given, which are in the middle of any range that is left free, and against the pure element for any added atoms. That with no reservoir has each cell at the potentials that favour it least, of those that the two crystals allow. A relaxation has settled once its forces are under 0.12 eV/Å and the next step promises under 0.03 eV, or once they are under 0.35 eV/Å and two steps have gained under 0.03 eV.", "check_against_measurements": {"summary": "This method failed its comparison with measurements on such contacts. Against published barriers of 12 compound contacts on Si and Ge, half of them sputtered nitrides and most with one reading, it was 0.30 eV off (root mean square). The difference between two contacts was 0.36 eV off, which is worse than the 0.26 eV of predicting none, and had the right sign in only 7 of 18 pairs that differ by 0.2 eV or more. Three of the nitrides, including the worst miss, had an amorphous layer at the interface, which the calculation lacks, but it fails without them too. SiGe and interface energies are unchecked. So these values are this method's, and aren't known to be a real contact's.", "properties": {}}, "notes": ["every interface is clean and at 0 K; the search lets the outer 3 to 4 Å of each crystal mix, which for a reactive metal can take up most or all of the contact, as that may be only 11 Å thick", "the search is short and can miss the lowest arrangement, and the barriers have no image lowering or band bending", "the k-mesh is shifted to leave out the zone's centre, so states at a band's very edge aren't sampled; a negative barrier means that the Fermi level lies in the band, and its size is rough", "VASP supplied the band edges' small steps from the k-mesh to the true extrema, and the spin–orbit shift"], "caution": "Some of these results are doubtful; see the notes after them.", "electron_barrier_eV": 0.5, "hole_barrier_eV": 0.62, "hse06_band_gap_eV": 1.12, "interface_energy_J_per_m2": -1.08, "interface_energy_with_no_reservoir_J_per_m2": -0.89, "values_are": "means over the cells", "cells_without_a_result": 0, "barrier_standard_error_eV": 0.1, "barrier_standard_error_is": "from the 0.14 eV by which such a contact's cells usually scatter", "chemical_potentials_against_the_elements_eV": {"Si": 0.0, "La": -1.82, "Pd": -0.36}, "cells": [{"contact_face": "(0001)", "contact_strains_percent": [1.8, -2.0], "area_angstrom2": 74.0, "formula": "La10Pd57Si85", "electron_barrier_eV": 0.47, "hole_barrier_eV": 0.65, "interface_energy_J_per_m2": -1.13, "rough_electron_barriers_at_the_semiconductors_upper_and_lower_faces_from_the_field_in_its_middle_eV": [0.57, 0.38], "depth_of_the_deepest_atom_whose_bonding_differs_from_the_bulks_angstrom": 4.1, "k_mesh": [6, 2, 1], "largest_force_eV_per_angstrom": 0.084, "relaxation_settled": true, "thickest_mixed_layer_angstrom": 3.0, "contact_atoms": 67, "contact_atoms_over_3.6_angstrom_from_the_semiconductors": 27, "structure_from_the_learned_potential": {"lattice_angstrom": [[3.846, 3.846, 0.0], [-11.539, 7.693, 0.0], [5.322, -5.108, 37.73]], "species": ["La", "La", "La", "Pd", "Pd", "Pd", "Pd", "Pd", "Pd", "Si", "Si", "Si", "Si", "Si", "Pd", "Pd", "Pd", "Pd", "Pd", "Pd", "Pd", "Pd", "Pd", "Pd", "Si", "Si", "Si", "Si", "Si", "La", "Si", "Si", "Si", "Si", "Si", "Si", "Si", "Si", "Si", "Si", "Si", "Si", "Si", "Si", "Si", "Si", "Si", "Si", "Si", "Si", "Si", "Si", "Si", "Si", "Si", "Si", "Si", "Si", "Si", "Si", "Si", "Si", "Si", "Si", "Si", "Si", "Si", "Si", "Si", "Si", "Si", "Si", "Si", "Si", "Si", "Si", "Si", "Si", "Si", "Si", "Si", "Si", "Si", "Si", "Si", "Si", "Si", "Si", "Si", "Si", "Si", "Si", "Si", "Si", "Si", "Si", "Si", "Si", "Pd", "Si", "Si", "Pd", "Pd", "Pd", "Pd", "Pd", "Pd", "Pd", "Pd", "Pd", "Si", "Pd", "Si", "Si", "Si", "Si", "Pd", "Pd", "Pd", "Pd", "Pd", "Pd", "La", "La", "La", "Pd", "Pd", "Pd", "Pd", "Pd", "Pd", "Pd", "Pd", "Pd", "La", "La", "La", "Pd", "Pd", "Pd", "Pd", "Pd", "Pd", "Pd", "Pd", "Pd", "Pd", "Pd", "Pd", "Pd", "Pd", "Pd"], "cartesian_positions_angstrom": [[-5.159, 6.407, -14.103], [-10.085, 7.802, -14.558], [0.212, 5.332, -14.516], [-0.481, 2.238, -13.693], [-2.845, 4.337, -13.622], [-9.339, 10.846, -13.799], [-2.048, 7.29, -13.492], [-8.11, 5.68, -13.398], [-7.19, 8.682, -13.665], [-3.569, 7.9, -11.81], [-0.524, 0.352, -12.091], [-3.996, 3.479, -11.816], [-8.153, 7.67, -11.831], [0.653, 3.708, -11.877], [-1.153, 5.189, -11.654], [-10.112, 9.232, -11.463], [-1.71, 2.388, -11.252], [-6.482, 10.346, -11.374], [-3.833, 5.655, -10.882], [-7.67, 5.874, -10.29], [-5.768, 7.73, -10.929], [-1.942, 7.596, -10.023], [2.376, 3.719, -9.961], [-8.098, 8.672, -9.609], [-5.9, 9.559, -9.015], [-0.931, 2.063, -8.967], [-5.488, 5.917, -8.977], [-2.98, 5.769, -8.639], [1.41, 1.932, -8.687], [0.007, 5.547, -8.976], [-5.764, 7.749, -7.504], [-2.002, 7.746, -7.526], [-1.97, 3.806, -7.539], [2.047, 3.875, -7.429], [-9.588, 7.612, -7.56], [3.93, 3.827, -6.084], [-3.866, 7.719, -6.114], [-7.693, 7.683, -6.147], [0.007, 3.887, -6.143], [-3.893, 3.806, -6.153], [0.0, 1.923, -4.76], [-7.693, 5.77, -4.76], [-7.693, 9.616, -4.76], [0.0, 5.77, -4.76], [-3.846, 5.77, -4.76], [-5.77, 9.616, -3.4], [-1.923, 5.77, -3.4], [-5.77, 5.77, -3.4], [1.923, 1.923, -3.4], [-1.923, 1.923, -3.4], [-9.616, 7.693, -2.04], [-1.923, 7.693, -2.04], [-5.77, 7.693, -2.04], [1.923, 3.846, -2.04], [-1.923, 3.846, -2.04], [-3.846, 7.693, -0.68], [0.0, 3.846, -0.68], [-3.846, 3.846, -0.68], [-7.693, 7.693, -0.68], [3.846, 3.846, -0.68], [-7.693, 5.77, 0.68], [0.0, 5.77, 0.68], [-3.846, 5.77, 0.68], [-7.693, 9.616, 0.68], [0.0, 1.923, 0.68], [-1.923, 5.77, 2.04], [1.923, 1.923, 2.04], [-1.923, 1.923, 2.04], [-5.77, 5.77, 2.04], [-5.77, 9.616, 2.04], [-1.923, 7.693, 3.4], [1.923, 3.846, 3.4], [-1.923, 3.846, 3.4], [-5.77, 7.693, 3.4], [-9.616, 7.693, 3.4], [0.0, 3.846, 4.76], [-7.693, 7.693, 4.76], [3.846, 3.846, 4.76], [-3.846, 3.846, 4.76], [-3.846, 7.693, 4.76], [-0.029, 5.757, 6.164], [-7.691, 9.627, 6.105], [0.007, 1.931, 6.114], [-3.84, 5.766, 6.121], [-7.672, 5.763, 6.112], [-5.767, 9.655, 7.444], [-5.755, 5.706, 7.488], [-9.601, 9.696, 7.464], [-1.901, 1.923, 7.49], [-1.976, 5.731, 7.557], [-5.829, 7.682, 8.735], [2.003, 3.884, 8.915], [-9.576, 7.777, 8.818], [-1.956, 7.668, 8.951], [-1.954, 3.774, 8.936], [-4.0, 7.686, 10.178], [0.051, 4.107, 10.227], [-7.567, 11.66, 10.298], [-4.081, 5.199, 10.775], [-7.639, 7.702, 10.219], [-3.954, 2.732, 10.161], [-5.838, 9.72, 10.541], [-9.028, 9.646, 10.707], [-2.062, 7.095, 11.616], [-7.097, 5.81, 11.558], [-2.046, 3.354, 11.427], [-4.671, 7.33, 12.496], [0.384, 2.616, 12.378], [-7.497, 11.362, 12.622], [-7.253, 8.406, 12.589], [-1.616, 1.425, 12.944], [-0.103, 5.323, 12.358], [-5.328, 5.096, 13.01], [-5.186, 9.657, 12.939], [-9.392, 9.062, 13.14], [-2.639, 5.185, 12.852], [-1.777, 3.507, 14.364], [-7.128, 4.964, 14.558], [-9.151, 7.197, 14.748], [-8.177, 9.954, 14.921], [-3.907, 5.643, 14.777], [1.162, 4.291, 14.741], [-6.148, 7.796, 15.481], [0.23, 1.424, 15.7], [-0.906, 6.553, 15.279], [-2.297, 2.058, 17.063], [-8.644, 8.476, 17.27], [-3.458, 7.206, 17.012], [-5.472, 5.326, 17.06], [-0.362, 4.002, 17.084], [-6.758, 10.43, 17.269], [-2.894, 4.603, 17.051], [2.195, 3.333, 17.214], [-8.072, 5.899, 17.061], [-0.962, 6.572, 19.252], [0.313, 1.415, 19.641], [-6.114, 7.839, 19.367], [-1.791, 3.498, 19.379], [-8.284, 10.016, 19.54], [-6.993, 4.862, 19.334], [-3.914, 5.725, 19.304], [1.132, 4.439, 19.453], [-9.06, 6.956, 19.487], [-2.24, 2.046, 21.723], [-8.721, 8.478, 21.791], [-3.484, 7.212, 21.582], [-5.42, 5.291, 21.533], [-0.321, 3.942, 21.744], [-6.75, 10.385, 21.775], [-2.861, 4.634, 21.618], [2.21, 3.337, 21.902], [-7.966, 5.939, 21.743]]}, "structure_relaxed_in_r2scan": {"lattice_angstrom": [[3.846, 3.846, 0.0], [-11.539, 7.693, 0.0], [5.318, -5.124, 37.696]], "species": ["La", "La", "La", "Pd", "Pd", "Pd", "Pd", "Pd", "Pd", "Si", "Si", "Si", "Si", "Si", "Pd", "Pd", "Pd", "Pd", "Pd", "Pd", "Pd", "Pd", "Pd", "Pd", "Si", "Si", "Si", "Si", "Si", "La", "Si", "Si", "Si", "Si", "Si", "Si", "Si", "Si", "Si", "Si", "Si", "Si", "Si", "Si", "Si", "Si", "Si", "Si", "Si", "Si", "Si", "Si", "Si", "Si", "Si", "Si", "Si", "Si", "Si", "Si", "Si", "Si", "Si", "Si", "Si", "Si", "Si", "Si", "Si", "Si", "Si", "Si", "Si", "Si", "Si", "Si", "Si", "Si", "Si", "Si", "Si", "Si", "Si", "Si", "Si", "Si", "Si", "Si", "Si", "Si", "Si", "Si", "Si", "Si", "Si", "Si", "Si", "Si", "Pd", "Si", "Si", "Pd", "Pd", "Pd", "Pd", "Pd", "Pd", "Pd", "Pd", "Pd", "Si", "Pd", "Si", "Si", "Si", "Si", "Pd", "Pd", "Pd", "Pd", "Pd", "Pd", "La", "La", "La", "Pd", "Pd", "Pd", "Pd", "Pd", "Pd", "Pd", "Pd", "Pd", "La", "La", "La", "Pd", "Pd", "Pd", "Pd", "Pd", "Pd", "Pd", "Pd", "Pd", "Pd", "Pd", "Pd", "Pd", "Pd", "Pd"], "cartesian_positions_angstrom": [[-5.1, 6.489, -14.209], [-10.107, 7.81, -14.523], [0.147, 5.312, -14.52], [-0.549, 2.224, -13.703], [-2.939, 4.355, -13.678], [-9.39, 10.875, -13.793], [-1.986, 7.39, -13.494], [-8.003, 5.727, -13.437], [-7.191, 8.655, -13.665], [-3.58, 7.894, -11.845], [-0.566, 0.368, -12.081], [-3.849, 3.434, -11.76], [-8.183, 7.661, -11.823], [0.62, 3.711, -11.867], [-1.201, 5.217, -11.726], [-10.149, 9.239, -11.434], [-1.548, 2.47, -11.141], [-6.502, 10.346, -11.46], [-3.859, 5.652, -10.874], [-7.682, 5.852, -10.304], [-5.789, 7.722, -10.925], [-1.956, 7.578, -10.055], [2.382, 3.726, -9.952], [-8.102, 8.68, -9.632], [-5.918, 9.567, -9.025], [-0.955, 2.023, -8.831], [-5.487, 5.903, -8.928], [-3.007, 5.785, -8.63], [1.396, 1.933, -8.718], [-0.023, 5.484, -9.039], [-5.766, 7.758, -7.495], [-2.013, 7.771, -7.529], [-1.998, 3.835, -7.489], [2.054, 3.873, -7.431], [-9.582, 7.607, -7.573], [3.946, 3.829, -6.095], [-3.874, 7.71, -6.11], [-7.693, 7.682, -6.147], [0.008, 3.89, -6.134], [-3.928, 3.809, -6.137], [0.0, 1.923, -4.76], [-7.693, 5.77, -4.76], [-7.693, 9.616, -4.76], [0.0, 5.77, -4.76], [-3.846, 5.77, -4.76], [-5.77, 9.616, -3.4], [-1.923, 5.77, -3.4], [-5.77, 5.77, -3.4], [1.923, 1.923, -3.4], [-1.923, 1.923, -3.4], [-9.616, 7.693, -2.04], [-1.923, 7.693, -2.04], [-5.77, 7.693, -2.04], [1.923, 3.846, -2.04], [-1.923, 3.846, -2.04], [-3.846, 7.693, -0.68], [0.0, 3.846, -0.68], [-3.846, 3.846, -0.68], [-7.693, 7.693, -0.68], [3.846, 3.846, -0.68], [-7.693, 5.77, 0.68], [0.0, 5.77, 0.68], [-3.846, 5.77, 0.68], [-7.693, 9.616, 0.68], [0.0, 1.923, 0.68], [-1.923, 5.77, 2.04], [1.923, 1.923, 2.04], [-1.923, 1.923, 2.04], [-5.77, 5.77, 2.04], [-5.77, 9.616, 2.04], [-1.923, 7.693, 3.4], [1.923, 3.846, 3.4], [-1.923, 3.846, 3.4], [-5.77, 7.693, 3.4], [-9.616, 7.693, 3.4], [0.0, 3.846, 4.76], [-7.693, 7.693, 4.76], [3.846, 3.846, 4.76], [-3.846, 3.846, 4.76], [-3.846, 7.693, 4.76], [-0.02, 5.747, 6.163], [-7.682, 9.631, 6.108], [0.013, 1.933, 6.101], [-3.862, 5.763, 6.113], [-7.684, 5.763, 6.139], [-5.776, 9.671, 7.481], [-5.754, 5.71, 7.506], [-9.597, 9.694, 7.45], [-1.885, 1.903, 7.479], [-1.993, 5.723, 7.518], [-5.828, 7.693, 8.771], [2.01, 3.862, 8.909], [-9.572, 7.82, 8.853], [-1.982, 7.627, 8.932], [-2.012, 3.777, 8.883], [-3.988, 7.673, 10.202], [-0.001, 4.095, 10.095], [-7.523, 11.891, 10.337], [-4.038, 5.209, 10.827], [-7.643, 7.706, 10.234], [-3.949, 2.749, 10.116], [-5.852, 9.77, 10.56], [-8.749, 9.842, 10.646], [-1.992, 7.103, 11.605], [-7.133, 5.809, 11.593], [-2.108, 3.344, 11.469], [-4.589, 7.323, 12.564], [0.318, 2.313, 11.812], [-7.409, 11.306, 12.731], [-7.249, 8.394, 12.63], [-1.621, 1.479, 12.976], [-0.059, 5.158, 12.291], [-5.34, 5.126, 13.007], [-5.216, 9.648, 12.94], [-9.392, 9.149, 13.03], [-2.632, 5.202, 12.864], [-1.782, 3.489, 14.424], [-7.08, 5.02, 14.594], [-9.087, 7.212, 14.727], [-8.272, 9.934, 14.927], [-3.914, 5.585, 14.805], [1.166, 4.304, 14.743], [-6.107, 7.833, 15.51], [0.252, 1.413, 15.63], [-0.905, 6.535, 15.288], [-2.212, 2.031, 17.078], [-8.568, 8.449, 17.248], [-3.394, 7.177, 16.981], [-5.491, 5.384, 17.078], [-0.389, 4.076, 17.064], [-6.778, 10.504, 17.193], [-2.96, 4.538, 17.055], [2.134, 3.27, 17.188], [-8.117, 5.851, 17.046], [-0.948, 6.593, 19.263], [0.319, 1.412, 19.525], [-6.131, 7.808, 19.378], [-1.778, 3.525, 19.372], [-8.271, 10.028, 19.482], [-7.042, 4.843, 19.309], [-3.862, 5.732, 19.293], [1.141, 4.416, 19.43], [-9.087, 6.934, 19.441], [-2.304, 2.068, 21.684], [-8.768, 8.498, 21.73], [-3.578, 7.216, 21.576], [-5.425, 5.213, 21.488], [-0.306, 3.902, 21.729], [-6.738, 10.33, 21.701], [-2.84, 4.665, 21.627], [2.262, 3.385, 21.832], [-7.947, 5.967, 21.707]]}}, {"contact_face": "(10-12)", "contact_strains_percent": [5.9, 1.8], "area_angstrom2": 59.2, "formula": "La7Pd33Si69", "electron_barrier_eV": 0.53, "hole_barrier_eV": 0.58, "interface_energy_J_per_m2": -1.03, "rough_electron_barriers_at_the_semiconductors_upper_and_lower_faces_from_the_field_in_its_middle_eV": [0.48, 0.59], "depth_of_the_deepest_atom_whose_bonding_differs_from_the_bulks_angstrom": 4.1, "k_mesh": [6, 4, 1], "largest_force_eV_per_angstrom": 0.102, "relaxation_settled": true, "thickest_mixed_layer_angstrom": 4.5, "contact_atoms": 40, "contact_atoms_over_3.6_angstrom_from_the_semiconductors": 4, "structure_from_the_learned_potential": {"lattice_angstrom": [[3.846, 3.846, 0.0], [-7.693, 7.693, 0.0], [-1.671, -1.922, 34.204]], "species": ["La", "Pd", "Si", "Si", "Pd", "Pd", "Pd", "La", "La", "Pd", "Si", "Si", "Pd", "Si", "Pd", "Pd", "Pd", "Pd", "Si", "Si", "Si", "Si", "Si", "Si", "Si", "Si", "Si", "Si", "Si", "Si", "Si", "Si", "Si", "Si", "Si", "Si", "Si", "Si", "Si", "Si", "Si", "Si", "Si", "Si", "Si", "Si", "Si", "Si", "Si", "Si", "Si", "Si", "Si", "Si", "Si", "Si", "Si", "Si", "Si", "Si", "Si", "Si", "Si", "Si", "Si", "Si", "Si", "Si", "Si", "Si", "Si", "Si", "Si", "Si", "Pd", "Pd", "Si", "Si", "Si", "Si", "Pd", "Pd", "Pd", "La", "Pd", "Pd", "Pd", "Si", "Si", "Si", "Si", "Pd", "Pd", "Pd", "Pd", "Pd", "La", "Pd", "La", "Pd", "Pd", "Pd", "Pd", "Pd", "La", "Pd", "Pd", "Pd", "Pd"], "cartesian_positions_angstrom": [[-6.198, 9.181, -14.746], [-2.77, 5.522, -13.866], [-3.272, 9.894, -13.653], [-2.186, 3.283, -13.423], [0.072, 2.823, -12.728], [-0.072, 5.509, -12.911], [-4.296, 7.77, -12.721], [-1.372, 7.84, -12.096], [2.55, 4.271, -11.846], [-2.06, 4.356, -11.263], [-6.15, 6.818, -11.433], [-6.161, 9.148, -11.288], [-3.971, 6.226, -10.379], [0.011, 5.355, -10.405], [-3.89, 9.217, -10.361], [0.016, 2.895, -9.914], [-0.042, 7.469, -9.159], [0.09, 0.196, -9.174], [-2.04, 5.766, -8.993], [1.913, 5.75, -8.921], [-5.79, 5.761, -8.916], [2.011, 1.948, -8.813], [-1.865, 3.885, -7.54], [-1.962, 7.687, -7.526], [-5.714, 7.662, -7.477], [1.904, 3.886, -7.474], [0.02, 0.004, -6.124], [-0.005, 3.846, -6.103], [0.009, 7.692, -6.159], [-3.829, 7.689, -6.103], [0.0, 1.923, -4.76], [0.0, 5.77, -4.76], [-3.846, 5.77, -4.76], [-3.846, 9.616, -4.76], [-5.77, 5.77, -3.4], [1.923, 1.923, -3.4], [-1.923, 1.923, -3.4], [-1.923, 5.77, -3.4], [-5.77, 7.693, -2.04], [1.923, 3.846, -2.04], [-1.923, 3.846, -2.04], [-1.923, 7.693, -2.04], [0.0, 7.693, -0.68], [-3.846, 7.693, -0.68], [0.0, 0.0, -0.68], [0.0, 3.846, -0.68], [-3.846, 5.77, 0.68], [-3.846, 9.616, 0.68], [0.0, 1.923, 0.68], [0.0, 5.77, 0.68], [-1.923, 1.923, 2.04], [-1.923, 5.77, 2.04], [-1.923, 9.616, 2.04], [-5.77, 9.616, 2.04], [-1.923, 3.846, 3.4], [-1.923, 7.693, 3.4], [-5.77, 7.693, 3.4], [1.923, 3.846, 3.4], [0.0, 0.0, 4.76], [0.0, 3.846, 4.76], [-3.846, 3.846, 4.76], [-3.846, 7.693, 4.76], [0.008, 1.918, 6.132], [0.018, 5.773, 6.118], [-3.877, 5.767, 6.1], [-3.86, 9.616, 6.14], [-1.941, 5.779, 7.438], [-5.768, 5.797, 7.491], [-5.782, 9.555, 7.52], [-1.91, 1.917, 7.526], [-1.951, 7.688, 8.804], [1.948, 3.775, 8.905], [-1.958, 3.883, 8.898], [-5.724, 7.657, 8.965], [-0.097, 5.493, 9.256], [-3.77, 10.648, 10.169], [-3.951, 4.293, 10.145], [-3.715, 8.111, 10.303], [0.127, 3.473, 10.559], [-0.62, 1.216, 10.726], [-2.384, 2.907, 11.234], [-5.863, 8.876, 11.43], [-4.798, 6.188, 11.243], [-1.783, 5.925, 12.016], [1.404, 4.306, 12.434], [-3.229, 9.24, 12.534], [-0.271, 2.185, 12.924], [-6.641, 7.707, 13.435], [-1.012, 8.818, 13.377], [2.436, 2.373, 13.509], [-2.818, 2.76, 13.686], [-4.332, 7.189, 14.003], [3.0, 4.235, 14.917], [-3.094, 4.846, 15.026], [-1.348, 6.918, 14.825], [-5.841, 9.004, 15.518], [-0.145, 3.851, 15.214], [1.196, 6.188, 16.156], [-2.708, 9.697, 16.112], [-3.646, 7.044, 16.693], [1.802, 3.558, 17.277], [-0.231, 1.708, 17.305], [-0.757, 7.607, 17.5], [-5.479, 8.698, 18.28], [-1.979, 4.995, 18.255], [1.397, 5.86, 18.955], [-4.784, 6.056, 19.016], [-2.949, 8.082, 19.234], [0.353, 3.139, 19.555]]}, "structure_relaxed_in_r2scan": {"lattice_angstrom": [[3.846, 3.846, 0.0], [-7.693, 7.693, 0.0], [-1.662, -1.914, 34.223]], "species": ["La", "Pd", "Si", "Si", "Pd", "Pd", "Pd", "La", "La", "Pd", "Si", "Si", "Pd", "Si", "Pd", "Pd", "Pd", "Pd", "Si", "Si", "Si", "Si", "Si", "Si", "Si", "Si", "Si", "Si", "Si", "Si", "Si", "Si", "Si", "Si", "Si", "Si", "Si", "Si", "Si", "Si", "Si", "Si", "Si", "Si", "Si", "Si", "Si", "Si", "Si", "Si", "Si", "Si", "Si", "Si", "Si", "Si", "Si", "Si", "Si", "Si", "Si", "Si", "Si", "Si", "Si", "Si", "Si", "Si", "Si", "Si", "Si", "Si", "Si", "Si", "Pd", "Pd", "Si", "Si", "Si", "Si", "Pd", "Pd", "Pd", "La", "Pd", "Pd", "Pd", "Si", "Si", "Si", "Si", "Pd", "Pd", "Pd", "Pd", "Pd", "La", "Pd", "La", "Pd", "Pd", "Pd", "Pd", "Pd", "La", "Pd", "Pd", "Pd", "Pd"], "cartesian_positions_angstrom": [[-6.189, 9.169, -14.82], [-2.818, 5.504, -13.874], [-3.247, 9.89, -13.674], [-2.231, 3.277, -13.383], [0.051, 2.741, -12.768], [-0.082, 5.448, -12.878], [-4.33, 7.813, -12.713], [-1.38, 7.8, -12.084], [2.542, 4.177, -11.872], [-2.042, 4.417, -11.25], [-6.139, 6.753, -11.421], [-6.196, 9.072, -11.26], [-3.983, 6.196, -10.351], [0.067, 5.307, -10.387], [-3.917, 9.174, -10.333], [-0.011, 2.865, -9.992], [-0.056, 7.413, -9.218], [0.08, 0.186, -9.188], [-2.014, 5.755, -8.995], [1.939, 5.751, -8.897], [-5.825, 5.805, -8.894], [1.95, 1.99, -8.804], [-1.872, 3.887, -7.53], [-1.962, 7.701, -7.55], [-5.729, 7.703, -7.474], [1.924, 3.899, -7.442], [0.021, 0.007, -6.096], [-0.011, 3.849, -6.101], [0.003, 7.699, -6.152], [-3.825, 7.691, -6.116], [0.0, 1.923, -4.76], [0.0, 5.77, -4.76], [-3.846, 5.77, -4.76], [-3.846, 9.616, -4.76], [-5.77, 5.77, -3.4], [1.923, 1.923, -3.4], [-1.923, 1.923, -3.4], [-1.923, 5.77, -3.4], [-5.77, 7.693, -2.04], [1.923, 3.846, -2.04], [-1.923, 3.846, -2.04], [-1.923, 7.693, -2.04], [0.0, 7.693, -0.68], [-3.846, 7.693, -0.68], [0.0, 0.0, -0.68], [0.0, 3.846, -0.68], [-3.846, 5.77, 0.68], [-3.846, 9.616, 0.68], [0.0, 1.923, 0.68], [0.0, 5.77, 0.68], [-1.923, 1.923, 2.04], [-1.923, 5.77, 2.04], [-1.923, 9.616, 2.04], [-5.77, 9.616, 2.04], [-1.923, 3.846, 3.4], [-1.923, 7.693, 3.4], [-5.77, 7.693, 3.4], [1.923, 3.846, 3.4], [0.0, 0.0, 4.76], [0.0, 3.846, 4.76], [-3.846, 3.846, 4.76], [-3.846, 7.693, 4.76], [0.004, 1.923, 6.128], [0.028, 5.777, 6.107], [-3.869, 5.758, 6.096], [-3.854, 9.613, 6.136], [-1.923, 5.786, 7.417], [-5.756, 5.803, 7.484], [-5.786, 9.565, 7.51], [-1.912, 1.904, 7.535], [-1.965, 7.684, 8.791], [1.942, 3.77, 8.9], [-1.975, 3.868, 8.893], [-5.713, 7.672, 8.932], [-0.176, 5.47, 9.281], [-3.761, 10.654, 10.118], [-3.938, 4.275, 10.115], [-3.725, 8.109, 10.274], [0.153, 3.477, 10.574], [-0.567, 1.212, 10.75], [-2.386, 2.916, 11.261], [-5.849, 8.723, 11.507], [-4.734, 6.143, 11.253], [-1.783, 5.951, 12.028], [1.446, 4.308, 12.46], [-3.212, 9.295, 12.488], [-0.244, 2.206, 12.922], [-6.691, 7.729, 13.54], [-1.038, 8.878, 13.398], [2.469, 2.34, 13.544], [-2.822, 2.731, 13.719], [-4.337, 7.248, 14.018], [2.938, 4.257, 14.942], [-3.128, 4.852, 14.995], [-1.398, 6.955, 14.802], [-5.88, 9.037, 15.558], [-0.168, 3.848, 15.223], [1.168, 6.212, 16.181], [-2.662, 9.66, 16.153], [-3.654, 7.019, 16.711], [1.742, 3.594, 17.295], [-0.266, 1.732, 17.338], [-0.766, 7.635, 17.511], [-5.478, 8.726, 18.28], [-2.002, 5.01, 18.265], [1.362, 5.845, 18.97], [-4.75, 6.062, 19.054], [-2.931, 8.113, 19.223], [0.319, 3.174, 19.556]]}}], "notes_on_the_results": {"notes": ["in all of its cells the two crystals have mixed, so the interface isn't abrupt: the barrier there is that of the mixed layer found, and not of the contact's own crystal and face, and the interface energy includes the heat of that reaction, as far as this thin cell and short search let it go", "the search could add or remove atoms at the chemical potentials given, as if from a reservoir, and the interface energy includes what that gained; had the two crystals been their only source, with pure elements left over, the same cells would give −0.89 J/m², or less if those elements reacted in turn"]}, "run_times": ["structure search with the learned potential PET-MAD, 3 runs (109 to 195 atoms): 766 to 1,748 s each on 16 vCPUs (AMD EPYC).", "r²SCAN relaxation in our DFT code, 2 runs (109 to 152 atoms): 118 to 350 s each on 16 vCPUs (AMD EPYC).", "r²SCAN single point in our DFT code (152 atoms): 644 s on 16 vCPUs (AMD EPYC).", "r²SCAN single point in our DFT code (109 atoms): 142 s on 16 vCPUs (AMD EPYC)."]}